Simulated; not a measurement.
{"formula": "La6Rh3Au", "space_group": "P2_1/m", "property": "electric field gradients and quadrupole couplings", "method": {"name": "r²SCAN", "program": "dft", "known_error": "These runs use's own PAW data, which differ from the ground state's."}, "notes": ["The gradients are for atoms at rest. Vzz is the tensor's principal value of largest size. A coupling is the size of eQVzz/h, for the isotope's tabulated quadrupole moment Q (Stone, IAEA, INDC(NDS)-0833, 2021). A site's number counts its element's sites in the structure's order.", "Spin–orbit coupling is left out, which can move the gradients at and beside Au. In our tests it moved some heavy elements' by next to nothing, and Bi's in Bi₂Se₃ by over half."], "caution": "Some of these results are doubtful; see the notes after them.", "structure": {"cell": {"a": 12.057, "b": 4.201, "c": 12.535, "beta": 110.71}, "sites": [["La", "2e", 0.0473, 0.25, 0.3818], ["La", "2e", 0.2423, 0.25, 0.7813], ["La", "2e", 0.4037, 0.25, 0.5659], ["La", "2e", 0.4417, 0.25, 0.1049], ["La", "2e", 0.741, 0.25, 0.7354], ["La", "2e", 0.9055, 0.25, 0.0546], ["Rh", "2e", 0.0002, 0.25, 0.7898], ["Rh", "2e", 0.4203, 0.25, 0.3396], ["Rh", "2e", 0.6676, 0.25, 0.0512], ["Au", "2e", 0.8027, 0.25, 0.4318]], "relaxed_in": "r²SCAN", "starting_structure": "a calculated one from the Alexandria database"}, "values": {"sites": {"La1": {"Vzz_1e21_V_per_m2": 7.44, "asymmetry": 0.13, "isotope": "139La", "quadrupole_coupling_size_MHz": 37.1, "highest_NQR_line_MHz": 7.93}, "La2": {"Vzz_1e21_V_per_m2": 8.48, "asymmetry": 0.06, "isotope": "139La", "quadrupole_coupling_size_MHz": 42.2, "highest_NQR_line_MHz": 9.04}, "La3": {"Vzz_1e21_V_per_m2": 5.36, "asymmetry": 0.72, "isotope": "139La", "quadrupole_coupling_size_MHz": 26.7, "highest_NQR_line_MHz": 5.4}, "La4": {"Vzz_1e21_V_per_m2": 4.08, "asymmetry": 0.56, "isotope": "139La", "quadrupole_coupling_size_MHz": 20.3, "highest_NQR_line_MHz": 4.21}, "La5": {"Vzz_1e21_V_per_m2": 5.23, "asymmetry": 0.4, "isotope": "139La", "quadrupole_coupling_size_MHz": 26.1, "highest_NQR_line_MHz": 5.49}, "La6": {"Vzz_1e21_V_per_m2": -2.18, "asymmetry": 0.87, "isotope": "139La", "quadrupole_coupling_size_MHz": 10.9, "highest_NQR_line_MHz": 2.14}, "Rh1": {"Vzz_1e21_V_per_m2": -8.82, "asymmetry": 0.26}, "Rh2": {"Vzz_1e21_V_per_m2": -5.55, "asymmetry": 0.73}, "Rh3": {"Vzz_1e21_V_per_m2": -5.83, "asymmetry": 0.38}, "Au": {"Vzz_1e21_V_per_m2": -11.2, "asymmetry": 0.53, "Vzz_axis": "at 72° to its shortest bond (to La)", "isotope": "197Au", "quadrupole_coupling_size_MHz": 149, "highest_NQR_line_MHz": 77.7}}}, "ground_state": {"method": "r²SCAN", "program": "dft", "energy_above_hull_meV_per_atom": 10, "magnetic_order": "none"}, "notes_on_the_results": {"notes": ["By Löwdin's projections in the DFT code, Au's d orbitals hold 9.61 electrons, and dxy + dx²−y² − (dxz + dyz)/2 − dz² is 0.00, with z along the axis of Vzz. These counts move charge from anions to cations, so they compare only between sites with like neighbours, and to about 0.03 electron. A positive imbalance makes Vzz more positive, but uneven p orbitals, which aren't counted, often outweigh it.", "The gradient at Au is less sure than the known error says. Those of linear gold(I) were 11 to 38% too small, and those of square-planar gold(III) up to 1.9 mm/s off, most of all where the measured one is near zero.", "At La1, La2, La3, La4, La5, La6, Rh1, Rh2 and Rh3, a coarser mesh of k-points may change the gradient by up to a quarter, or by 0.04 × 10²¹ V/m² where it is small.", "Where the asymmetry is near 1, Vzz's sign and axis say little."]}, "run_times": {"this_property": ["r²SCAN single point with electric field gradients (20 atoms, 320 k-points): 2.2 min on 16 vCPUs (Intel Xeon).", "r²SCAN single point with electric field gradients on a coarser k-mesh as a check (20 atoms, 144 k-points): 4.5 min on 4 vCPUs (Intel Xeon).", "r²SCAN single point (20 atoms, 144 k-points): 53 s on 16 vCPUs (AMD EPYC).", "Together these used 68 vCPU-minutes."]}}